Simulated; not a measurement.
{"formula": "RhPt9In2", "space_group": "P4/mmm", "property": "relaxed structure and formation energy", "method": {"name": "r²SCAN", "program": "our DFT code", "known_error": "On alloys and other crystals with few anions or none in our tests, it missed measured formation enthalpies by 0.05 eV per atom and volumes by 1.5% on average. Its competing phases and elements may have used any of our builds. Put on one zero, their energies agreed within 0.13 meV per atom in nine of ten, but about one magnetic run in fifty ended in another state."}, "notes": ["A learned potential took the relaxation's first steps, and DFT finished it. No distortion of lower symmetry was looked for, except any that an order of spins or orbitals brings, so the crystal may be unstable against one.", "The values with spin–orbit coupling rest on a further run, with no atom moved and the spins started along c. All the others leave it out. In our tests on six compounds, our DFT code and VASP differed by 0.01 eV per atom on average in the coupling's effect on the formation energy.", "The hull is built from a list of measured and predicted phases of these elements, in the same method. Most of those were relaxed by a learned potential and then loosely by DFT, which in a few left the potential's cell as it was.", "In our tests the cohesive energies of 22 transition metals missed by 0.4 eV per atom on average, and a compound carries its elements' errors in proportion.", "The states at the Fermi level are averaged over about 0.1 eV.", "A label such as Pt1 counts that element's sites, in the structure's order.", "The formation energy is relative to fcc Rh, fcc Pt and tetragonal In.", "Our list of phases has no other structure of this formula, so none was compared.", "The magnetic orders were compared without spin–orbit coupling, which is strong on Rh, and can change which is lowest.", "r²SCAN can give a metal moments that are too large, or that the real one lacks, and can choose the wrong order."], "values": {"formation_energy_eV_per_atom": -0.282, "energy_above_hull_meV_per_atom": 16, "cohesive_energy_eV_per_atom": 5.4, "band_gap_eV": 0.0, "states_at_fermi_level_per_eV_per_atom": 0.89, "unenhanced_sommerfeld_coefficient_mJ_per_K2_per_mol_of_atoms": 2.09, "density_g_per_cm3": 18.3, "volume_Å3_per_atom": 15.79, "magnetic_order": "ferromagnetic", "kind_of_order_is_decided_in_this_method": true, "net_moment_μB_per_formula_unit": 2.68, "formation_energy_with_spin_orbit_eV_per_atom": -0.26, "band_gap_with_spin_orbit_eV": 0.0, "states_at_fermi_level_with_spin_orbit_per_eV_per_atom": 0.87, "dimensions_of_bonding": 3, "is_polar": false, "nearest_neighbours_Å": {"Pt–Pt": 2.76, "Rh–Pt": 2.76, "Pt–In": 2.82}, "neighbours": {"Rh": "12 Pt (8 at 2.76 and 4 at 2.82 Å) [cuboctahedron]", "Pt1": "8 Pt at 2.76 Å and 4 Rh at 2.82 Å [cuboctahedron]", "Pt2": "8 Pt (4 at 2.82 and 4 at 2.84 Å) and 4 In at 2.83 Å [cuboctahedron]", "Pt3": "4 In at 2.82 Å and 8 Pt at 2.84 Å [cuboctahedron]", "Pt4": "2 Rh at 2.76 Å, 8 Pt (2 at 2.76, 4 at 2.82 and 2 at 2.84 Å) and 2 In at 2.85 Å [cuboctahedron]", "In": "12 Pt (4 at 2.82, 4 at 2.83 and 4 at 2.85 Å) [cuboctahedron]"}, "shortest_distances_of_other_pairs_Å": {"Rh–In": 3.95, "Rh–Rh": 3.99, "In–In": 3.99}, "lowest_mixture_of_other_formulas": [{"formula": "Pt3In", "space_group": "Pm-3m", "share_of_atoms": 0.667, "formation_energy_eV_per_atom": -0.433, "structure_is_from": "the Materials Project"}, {"formula": "RhPt3", "space_group": "I4/mmm", "share_of_atoms": 0.333, "formation_energy_eV_per_atom": -0.025, "structure_is_from": "the Materials Project"}], "energy_above_that_mixture_meV_per_atom": 16}, "structure": {"cell": {"a": 3.987, "c": 11.924}, "sites": [["Rh", "1a", 0, 0, 0], ["Pt", "1c", 0.5, 0.5, 0], ["Pt", "2e", 0, 0.5, 0.5], ["Pt", "2h", 0.5, 0.5, 0.3301], ["Pt", "4i", 0, 0.5, 0.1604], ["In", "2g", 0, 0, 0.331]], "relaxed_in": "r²SCAN", "before_relaxation": {"source": "a calculated one from the Alexandria database", "space_group": "P4/mmm", "cell": {"a": 4.012, "c": 12.062}, "sites": [["Rh", "1a", 0, 0, 0], ["Pt", "1c", 0.5, 0.5, 0], ["Pt", "2e", 0, 0.5, 0.5], ["Pt", "2h", 0.5, 0.5, 0.3303], ["Pt", "4i", 0, 0.5, 0.1607], ["In", "2g", 0, 0, 0.3309]]}}, "run_times": {"relaxation_and_ground_state": ["The learned potential PET-MAD, first guess at the structure, which DFT may not use (12 atoms): 23 s on 4 vCPUs (Intel Xeon).", "Our DFT code, r²SCAN single point, 3 runs (12 atoms): from 17 s (50 k-points, spin-polarised) to 33 s (256 k-points, light settings) on 4 vCPUs (Intel Xeon), summing to 77 s.", "Our DFT code, r²SCAN single point, 9 runs (spin-polarised): from 12 s (12 atoms, 648 k-points) to 2.1 min (48 atoms, 64 k-points, light settings) on 16 vCPUs, summing to 5.1 min.", "Our DFT code, r²SCAN relaxation (12 atoms, 196 k-points, spin-polarised, 5 steps): 24 s on 16 vCPUs (Intel Xeon).", "Our DFT code, r²SCAN single point with band energies (12 atoms, 648 k-points, bands at 126 k-points, spin-polarised): 31 s on 16 vCPUs (Intel Xeon).", "Our DFT code, r²SCAN single point with density of states (12 atoms, 150 k-points, 1,200-point k-mesh for the density of states, spin-polarised): 16 s on 16 vCPUs (AMD EPYC).", "Our DFT code, r²SCAN+SOC single point with density of states (12 atoms, 150 k-points, 1,200-point k-mesh for the density of states): 80 s on 16 vCPUs (Intel Xeon).", "Together these used 2.1 vCPU-hours."]}}